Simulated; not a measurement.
{"formula": "Zr5TaC6", "space_group": "C2/m", "property": "orbital make-up of the electronic states", "method": {"name": "r²SCAN, with Löwdin's projections of the states", "program": "our DFT code", "known_error": "In our tests on 61 crystals, our DFT code and VASP agreed within 0.05 eV on a centre and 1 point on a share nine times in ten, but another choice of orbitals often changes a share by 10 to 60% of itself, and typically moves a centre by 0.1 eV, or by 0.3 for an early metal's d and 0.7 for a metal's p."}, "notes": ["Our DFT code projects the states on free atoms' orbitals, made orthogonal by Löwdin's method, and our own script averages over energy, so counts and shares are approximate.", "A shell's centre is the mean energy of the middle 80% of its filled states, over all its element's atoms, and its marks are the means around their 10% and 90% points. Its count includes its share of the bonds, so a formally empty shell has one too.", "Energies are from the Fermi level, and states are counted down to −17 eV. A shell may have gaps between its marks, so its centre is a mean and needn't be a level. Weight in a distant band can pull a mark far out, and the centre too.", "Densities of states are of both spins, and are converged to about 5%, except beside narrow peaks and in dips. Those at the Fermi level are averaged over about 0.1 eV, so beside a steep edge they take in its tail.", "The rest of the states lies in shells that aren't named, such as most elements' outer s, or in no orbital, as between the atoms. Most metals' empty p shells aren't projected on, so their neighbours' counts and shares take in part of that weight.", "These states are calculated without spin–orbit coupling, which would split Ta 5d."], "structure": {"cell": {"a": 5.712, "b": 9.893, "c": 5.713, "beta": 109.48}, "sites": [["Zr", "2a", 0, 0, 0], ["Zr", "4g", 0, 0.3331, 0], ["Zr", "4h", 0, 0.1663, 0.5], ["Ta", "2d", 0, 0.5, 0.5], ["C", "4i", 0.2567, 0, 0.745], ["C", "8j", 0.2439, 0.3374, 0.7443]], "relaxed_in": "r²SCAN", "starting_structure": "a calculated one from the Alexandria database"}, "values": {"filled_shells": {"Zr 4d": {"electrons_per_atom": 2.8, "centre_eV": null, "lower_mark_eV": null, "upper_mark_eV": -1.7}, "Ta 5d": {"electrons_per_atom": 3.5, "centre_eV": null, "lower_mark_eV": null, "upper_mark_eV": -2.1}, "C 2p": {"electrons_per_atom": 3.3, "centre_eV": -3.18, "lower_mark_eV": -4.9, "upper_mark_eV": -1.5}}, "states_at_the_fermi_level_per_eV_per_atom": 0.17, "mean_states_per_eV_per_atom_in_ranges_from_the_fermi_level": {"−1.5 to 0 eV": 0.17, "−0.3 to 0 eV": 0.16, "0 to 0.3 eV": 0.19, "0 to 1.5 eV": 0.26}, "shares_at_the_fermi_level_percent": {"C 2p": 46, "Zr 4d": 40, "Ta 5d": 10, "the rest": 4}, "states_at_the_fermi_level_per_eV_per_atom_of_its_element": {"Zr 4d": 0.17, "Ta 5d": 0.2, "C 2p": 0.16}}, "ground_state": {"method": "r²SCAN", "program": "our DFT code", "energy_above_hull_meV_per_atom": 0, "magnetic_order": "none"}, "notes_on_the_results": {"notes": ["Part of Zr 4d lies far down, among the s bands, which pull its lower mark down to −9.8 eV, and can pull its centre too, which comes out at −3.78 eV, so neither is given as a value.", "Part of Ta 5d lies far down, among the s bands, which pull its lower mark down to −9.8 eV, and can pull its centre too, which comes out at −4.09 eV, so neither is given as a value.", "Within 1.5 eV of the Fermi level the density of states, per eV and atom and averaged over about 0.1 eV, is highest (0.32) at +1.35 eV. Within 1.5 eV of the Fermi level it is lowest (0.12) at −0.70 eV."]}, "run_times": {"this_property": ["Our DFT code, r²SCAN single point with density of states (12 atoms, 448 k-points, 2,352-point k-mesh for the density of states): 30 s on 16 vCPUs (AMD EPYC)."]}}